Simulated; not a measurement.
{"formula": "CuSc6S4", "space_group": "Cmcm", "property": "electric field gradients and quadrupole couplings", "method": {"name": "r²SCAN", "program": "dft", "known_error": "In our tests on 74 crystals, 83 quadrupole couplings of various elements lay typically 10% from the measured ones, and within 25% four times in five, though small ones can be far off."}, "notes": ["The gradients are for atoms at rest. Vzz is the tensor's principal value of largest size. A coupling is the size of eQVzz/h, for the isotope's tabulated quadrupole moment Q (Stone, IAEA, INDC(NDS)-0833, 2021). A site's number counts its element's sites in the structure's order."], "caution": "Some of these results are doubtful; see the notes after them.", "values": {"sites": {"Cu": {"Vzz_1e21_V_per_m2": -3.19, "asymmetry": 0.07, "Vzz_axis": "along c", "isotope": "63Cu", "quadrupole_coupling_size_MHz": 17.0, "highest_NQR_line_MHz": 8.5}, "Sc1": {"Vzz_1e21_V_per_m2": -0.89, "asymmetry": 0.02, "isotope": "45Sc", "quadrupole_coupling_size_MHz": 4.73, "highest_NQR_line_MHz": 1.01}, "Sc2": {"Vzz_1e21_V_per_m2": -0.13, "asymmetry": 0.99, "isotope": "45Sc", "quadrupole_coupling_size_MHz": 0.685, "highest_NQR_line_MHz": 0.131}, "Sc3": {"Vzz_1e21_V_per_m2": 0.27, "asymmetry": 0.3, "isotope": "45Sc", "quadrupole_coupling_size_MHz": 1.46, "highest_NQR_line_MHz": 0.309}, "Sc4": {"Vzz_1e21_V_per_m2": -1.78, "asymmetry": 0.33, "isotope": "45Sc", "quadrupole_coupling_size_MHz": 9.48, "highest_NQR_line_MHz": 2.01}, "S1": {"Vzz_1e21_V_per_m2": -0.48, "asymmetry": 0.12, "isotope": "33S", "quadrupole_coupling_size_MHz": 0.81, "highest_NQR_line_MHz": 0.406}, "S2": {"Vzz_1e21_V_per_m2": -0.43, "asymmetry": 0.99, "isotope": "33S", "quadrupole_coupling_size_MHz": 0.713, "highest_NQR_line_MHz": 0.411}}}, "structure": {"cell": {"a": 3.641, "b": 11.992, "c": 18.711}, "sites": [["Cu", "4c", 0, 0.1625, 0.25], ["Sc", "4a", 0, 0, 0], ["Sc", "4c", 0, 0.8289, 0.25], ["Sc", "8f", 0, 0.2741, 0.0885], ["Sc", "8f", 0, 0.4486, 0.6653], ["S", "8f", 0, 0.0872, 0.6248], ["S", "8f", 0, 0.3602, 0.5403]], "relaxed_in": "r²SCAN", "starting_structure": "a calculated one from the Alexandria database"}, "ground_state": {"method": "r²SCAN", "program": "dft", "energy_above_hull_meV_per_atom": 0, "magnetic_order": "none"}, "notes_on_the_results": {"notes": ["At Cu, a coarser mesh of k-points changes the gradient by 5%.", "By Löwdin's projections, Cu's d orbitals hold 9.66 electrons, and dxy + dx²−y² − (dxz + dyz)/2 − dz² is −0.01, with z along the axis of Vzz. These counts move charge from anions to cations, so they compare only between sites with like neighbours, and to about 0.03 electron. A positive imbalance makes Vzz more positive, but uneven p orbitals, which aren't counted, often outweigh it.", "At Sc1, Sc2, Sc3, Sc4, S1 and S2, a coarser mesh of k-points may change the gradient by up to a quarter, or by 0.04 × 10²¹ V/m² where it is small.", "Where the asymmetry is near 1, Vzz's sign and axis say little."]}, "run_times": {"this_property": ["r²SCAN single point with electric field gradients, 2 runs (22 atoms): 18 s (540 k-points) and 23 s (216 k-points) on 16 vCPUs.", "r²SCAN single point (22 atoms, 216 k-points): 14 s on 16 vCPUs (AMD EPYC).", "Together these used 15 vCPU-minutes."]}}